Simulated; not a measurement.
{"formula": "CaTi2O4", "space_group": "Cmcm", "property": "Bader charges", "method": {"name": "r²SCAN+U (U = 1.4 eV on Ti), with Bader's analysis of the density", "program": "our DFT code", "known_error": "In our tests on over 100 crystals, our DFT code's and VASP's mean charges of an element differed by 0.01 e in the median, and by about 0.3 e at most, in perchlorates, where our DFT code's match a calculation with all the electrons."}, "notes": ["Sites are numbered by element in the order of the structure's list, and are given only where an element's atoms differ by 0.05 e or more.", "A Bader charge is not an oxidation state: in a salt it's usually smaller, and in an alloy it also counts how the atoms share the space.", "Our own script averages the atoms' charges, and gives any maximum of the density on a bond between two like atoms of a non-metal or metalloid to those atoms.", "The remaining notes are on the crystal's structure and ground state.", "r²SCAN+U can choose the wrong magnetic order, or give one to a crystal that really has none.", "A U can give moments to a compound with one d electron that really has none, as it does the metal SrVO₃, and VO₂, whose ions really pair."], "caution": "The crystal's structure or ground state is in some doubt; see the notes after the results.", "structure": {"cell": {"a": 3.094, "b": 10.024, "c": 9.987}, "sites": [["Ca", "4c", 0, 0.1142, 0.25], ["Ti", "8f", 0, 0.368, 0.0678], ["O", "4a", 0, 0, 0], ["O", "4c", 0, 0.4408, 0.25], ["O", "8f", 0, 0.2722, 0.6072]], "relaxed_in": "r²SCAN+U (U = 1.4 eV on Ti)", "starting_structure": "a measured one from the Crystallography Open Database"}, "values": {"mean_charges_e": {"Ca": 1.56, "Ti": 2.02, "O": -1.4}, "charges_of_unlike_sites_e": {"O1": -1.44, "O2": -1.37, "O3": -1.39}, "mean_basin_volumes_Å3": {"Ca": 10.8, "Ti": 8.2, "O": 12.6}}, "ground_state": {"method": "r²SCAN+U", "program": "our DFT code", "energy_above_hull_meV_per_atom": 0, "magnetic_order": "antiferromagnetic"}, "notes_on_the_results": {"notes": ["The remaining notes are on the crystal's structure and ground state.", "Only estimates put some other structures of this formula higher, so one may still be lower. They rest on stored DFT results in our DFT code's r²SCAN+U+rVV10, shifted by a fit to the scale of our DFT code's r²SCAN+U. Only the shift depends on structures that a learned potential relaxed.", "The lowest calculated mixture of competing phases rests on the fitted energy of Ti, with which that metal's compounds are usually off by 0.1 eV for each of its atoms, and seldom by over 0.3. Alloys and other metal-rich compounds of Ti are left out in r²SCAN+U, and one of them might lower the mixture."]}, "run_times": {"this_property": ["Our DFT code, r²SCAN+U single point with Bader charges (28 atoms, 120 k-points, spin-polarised): 19 s on 16 vCPUs (AMD EPYC)."]}}